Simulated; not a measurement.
{"formula": "Fe3Al2Si4", "space_group": "Cmcm", "property": "Raman spectrum", "method": {"name": "harmonic modes at Γ, from force constants by perturbation theory in r²SCAN", "program": "The DFT code, with our own scripts for the modes and their symmetries", "known_error": "In our tests on 8 metals, half of 23 measured Raman lines were met within 2.1%, but three were 13 to 15% off."}, "notes": ["Only a few kinds of bond are examined in naming a mode's motion, so it may also stretch others.", "The lines' areas aren't calculated.", "The k-points can move a metal's low modes far: in our tests a denser mesh raised one by half in one metal, and made a large imaginary one real in another.", "The remaining notes are on the crystal's structure and ground state.", "r²SCAN puts the magnetic metals Cr, Fe and Co too low in energy beside many of their compounds, so one that has been made can seem unstable, most of all where that element is among its competing phases."], "caution": "Some of these results are doubtful; see the notes after them.", "structure": {"cell": {"a": 3.626, "b": 12.121, "c": 9.977}, "sites": [["Fe", "4c", 0, 0.1471, 0.25], ["Fe", "8f", 0, 0.35, 0.1258], ["Al", "8f", 0, 0.4425, 0.6097], ["Si", "4c", 0, 0.7585, 0.25], ["Si", "4c", 0, 0.9539, 0.25], ["Si", "8f", 0, 0.1809, 0.0134]], "relaxed_in": "r²SCAN", "starting_structure": "a measured one from the Crystallography Open Database"}, "values": {"lines_allowed_by_symmetry": 27, "strongest_line_cm-1": null, "strongest_line_percent_of_area": null, "strongest_line_efficiency_1e-9_per_cm_per_sr": null, "total_efficiency_1e-9_per_cm_per_sr": null, "lines": [{"frequency_cm-1": 151, "symmetry": "Ag", "kinetic_energy_and_motion": "Fe 55%, Si 36%"}, {"frequency_cm-1": 152, "symmetry": "B1g", "kinetic_energy_and_motion": "Fe 60%, Si 28%"}, {"frequency_cm-1": 162, "symmetry": "B3g", "kinetic_energy_and_motion": "Si 75%, Al 18%"}, {"frequency_cm-1": 180, "symmetry": "B2g", "kinetic_energy_and_motion": "Fe 90%"}, {"frequency_cm-1": 197, "symmetry": "B1g", "kinetic_energy_and_motion": "Fe 76%"}, {"frequency_cm-1": 225, "symmetry": "B3g", "kinetic_energy_and_motion": "Si 55%, Fe 44%"}, {"frequency_cm-1": 243, "symmetry": "B1g", "kinetic_energy_and_motion": "Si 52%, Fe 26%, Al 21%"}, {"frequency_cm-1": 245, "symmetry": "B3g", "kinetic_energy_and_motion": "Fe 68%, Si 27%"}, {"frequency_cm-1": 278, "symmetry": "B2g", "kinetic_energy_and_motion": "Al 89%"}, {"frequency_cm-1": 285, "symmetry": "Ag", "kinetic_energy_and_motion": "Si 48%, Fe 30%, Al 22%"}, {"frequency_cm-1": 289, "symmetry": "B3g", "kinetic_energy_and_motion": "Fe 54%, Si 33%; stretches Fe–Si"}, {"frequency_cm-1": 305, "symmetry": "B3g", "kinetic_energy_and_motion": "Fe 56%, Al 23%, Si 20%"}, {"frequency_cm-1": 315, "symmetry": "Ag", "kinetic_energy_and_motion": "Fe 85%"}, {"frequency_cm-1": 324, "symmetry": "B3g", "kinetic_energy_and_motion": "Si 48%, Al 27%, Fe 25%"}, {"frequency_cm-1": 329, "symmetry": "Ag", "kinetic_energy_and_motion": "Si 63%, Fe 35%; stretches Fe–Si"}, {"frequency_cm-1": 330, "symmetry": "B3g", "kinetic_energy_and_motion": "Si 42%, Al 35%, Fe 22%"}, {"frequency_cm-1": 344, "symmetry": "B1g", "kinetic_energy_and_motion": "Si 50%, Al 40%; stretches Fe–Si"}, {"frequency_cm-1": 348, "symmetry": "Ag", "kinetic_energy_and_motion": "Fe 52%, Si 43%; stretches Fe–Si"}, {"frequency_cm-1": 351, "symmetry": "Ag", "kinetic_energy_and_motion": "Fe 37%, Al 32%, Si 31%"}, {"frequency_cm-1": 392, "symmetry": "B3g", "kinetic_energy_and_motion": "Al 62%, Fe 20%, Si 18%"}, {"frequency_cm-1": 397, "symmetry": "Ag", "kinetic_energy_and_motion": "Al 76%, Si 24%"}, {"frequency_cm-1": 419, "symmetry": "B3g", "kinetic_energy_and_motion": "Si 81%, Al 15%; stretches Si–Si"}, {"frequency_cm-1": 423, "symmetry": "B1g", "kinetic_energy_and_motion": "Si 76%, Fe 24%; stretches Fe–Si"}, {"frequency_cm-1": 429, "symmetry": "Ag", "kinetic_energy_and_motion": "Si 59%, Al 36%; stretches Si–Si"}, {"frequency_cm-1": 455, "symmetry": "B2g", "kinetic_energy_and_motion": "Si 86%; stretches Fe–Si and Si–Si"}, {"frequency_cm-1": 457, "symmetry": "B1g", "kinetic_energy_and_motion": "Si 84%; stretches Fe–Si and Si–Si"}, {"frequency_cm-1": 477, "symmetry": "Ag", "kinetic_energy_and_motion": "Si 92%; stretches Fe–Si and Si–Si"}], "optical_modes_by_where_symmetry_allows_them": {"Raman": "9Ag + 6B1g + 3B2g + 9B3g", "infrared": "8B1u + 8B2u + 5B3u", "neither Raman nor infrared": "3Au"}}, "ground_state": {"method": "r²SCAN", "program": "dft", "energy_above_hull_meV_per_atom": 26, "magnetic_order": "none"}, "notes_on_the_results": {"notes": ["In r²SCAN the crystal has no gap, so any laser would be in resonance.", "A separate calculation of its harmonic spectrum, by frozen waves, found no imaginary mode at its own wavevectors."]}, "run_times": {"this_property": ["r²SCAN DFPT Γ-point phonons with their ground state (18 atoms, 432 k-points): 55 min on 16 vCPUs (AMD EPYC)."]}}